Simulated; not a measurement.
{"formula": "Na2Y2HfS6", "space_group": "C2/m", "property": "electric field gradients and quadrupole couplings", "method": {"name": "r²SCAN", "program": "dft", "known_error": "In our tests on 74 crystals, 83 quadrupole couplings of various elements lay typically 10% from the measured ones, and within 25% four times in five, though small ones can be far off."}, "notes": ["The gradients are for atoms at rest. Vzz is the tensor's principal value of largest size. A coupling is the size of eQVzz/h, for the isotope's tabulated quadrupole moment Q (Stone, IAEA, INDC(NDS)-0833, 2021). A site's number counts its element's sites in the structure's order.", "Spin–orbit coupling is left out, which can move the gradients at and beside Hf. In our tests it moved some heavy elements' by next to nothing, and Bi's in Bi₂Se₃ by over half.", "The remaining notes are on the crystal's structure and ground state.", "The gap in r²SCAN is typically 20 to 30% too narrow, by our tests."], "structure": {"cell": {"a": 6.761, "b": 11.577, "c": 7.036, "beta": 108.66}, "sites": [["Na", "4g", 0, 0.1693, 0], ["Y", "4h", 0, 0.3341, 0.5], ["Hf", "2c", 0, 0, 0.5], ["S", "4i", 0.2378, 0, 0.2813], ["S", "8j", 0.2304, 0.1587, 0.7201]], "relaxed_in": "r²SCAN", "starting_structure": "a calculated one from the Alexandria database"}, "values": {"sites": {"Na": {"Vzz_1e21_V_per_m2": -0.28, "asymmetry": 0.1, "Vzz_axis": "at 21° to its shortest bond (to S)", "isotope": "23Na", "quadrupole_coupling_size_MHz": 0.716, "highest_NQR_line_MHz": 0.359}, "Y": {"Vzz_1e21_V_per_m2": 2.32, "asymmetry": 0.2}, "Hf": {"Vzz_1e21_V_per_m2": -5.46, "asymmetry": 0.04, "isotope": "177Hf", "quadrupole_coupling_size_MHz": 445, "highest_NQR_line_MHz": 95.2}, "S1": {"Vzz_1e21_V_per_m2": 0.54, "asymmetry": 0.37, "isotope": "33S", "quadrupole_coupling_size_MHz": 0.9, "highest_NQR_line_MHz": 0.46}, "S2": {"Vzz_1e21_V_per_m2": 1.9, "asymmetry": 0.67, "isotope": "33S", "quadrupole_coupling_size_MHz": 3.2, "highest_NQR_line_MHz": 1.71}}}, "ground_state": {"method": "r²SCAN", "program": "dft", "energy_above_hull_meV_per_atom": 11, "magnetic_order": "none"}, "run_times": {"this_property": ["r²SCAN single point with electric field gradients (11 atoms, 160 k-points): 12 s on 4 vCPUs (AMD EPYC)."]}}